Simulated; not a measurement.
{"formula": "CrSbBr6", "space_group": "C2", "property": "orbital make-up of the electronic states", "method": {"name": "r²SCAN+U+rVV10 (U = 1 eV on Cr), with Löwdin's projections of the states", "program": "our DFT code", "known_error": "In our tests on eleven compounds of Cr to Ni, VASP's U, which acts on other orbitals than our DFT code's, gave the d states 1 to 9 points more of the valence edge, in one made the lowest empty state another band's, and moved the d states' centre up by up to 0.4 eV and the anion's p down by up to 0.6 in the five where those were compared, while another choice of orbitals often changes a share by 10 to 60% of itself."}, "notes": ["Our DFT code projects the states on free atoms' orbitals, made orthogonal by Löwdin's method, and our own script averages over energy, so counts and shares are approximate.", "A shell's centre is the mean energy of the middle 80% of its filled states, over all its element's atoms, and its marks are the means around their 10% and 90% points. Its count includes its share of the bonds, so a formally empty shell has one too.", "Energies are from the valence-band top, and states are counted down to −17 eV. A shell may have gaps between its marks, so its centre is a mean and needn't be a level. Weight in a distant band can pull a mark far out, and the centre too.", "The U lowers the filled states of the shell that it acts on and raises the empty ones, so these figures depend on its size.", "The shares of the highest filled and the lowest empty state are means over any states that are degenerate with them. Those within 0.3 eV can differ, since a flatter band nearby can outweigh that state.", "The rest of the states lies in shells that aren't named, such as most elements' outer s, or in no orbital, as between the atoms. Most metals' empty p shells aren't projected on, so their neighbours' counts and shares take in part of that weight.", "These states are calculated without spin–orbit coupling, which would split Br 4p and Sb 5p.", "The remaining notes are on the crystal's structure and ground state.", "In our tests on five chlorides and bromides, the gap in r²SCAN with a U was up to 1.5 eV too narrow.", "r²SCAN+U+rVV10 can choose the wrong magnetic order, or give one to a crystal that really has none."], "structure": {"cell": {"a": 6.717, "b": 11.675, "c": 6.579, "beta": 109.64}, "sites": [["Cr", "2a", 0, 0, 0], ["Sb", "2a", 0, 0.3327, 0], ["Br", "4c", 0.2265, 1.0016, 0.7625], ["Br", "4c", 0.2311, 0.1497, 0.2466], ["Br", "4c", 0.2286, 0.8483, 0.2436]], "relaxed_in": "r²SCAN+U+rVV10 (U = 1 eV on Cr)", "starting_structure": "a calculated one from the Open Quantum Materials Database"}, "values": {"filled_shells": {"Cr 3d": {"electrons_per_atom": 4.5, "centre_eV": -2.79, "lower_mark_eV": -4.7, "upper_mark_eV": -1.3}, "Sb 5s": {"electrons_per_atom": 2.0, "centre_eV": -7.65, "lower_mark_eV": -11.3, "upper_mark_eV": -0.2}, "Sb 5p": {"electrons_per_atom": 2.1, "centre_eV": null, "lower_mark_eV": null, "upper_mark_eV": -2.4}, "Br 4p": {"electrons_per_atom": 5.3, "centre_eV": -2.4, "lower_mark_eV": -4.3, "upper_mark_eV": -0.9}}, "shares_within_0.3_eV_of_the_valence_band_top_percent": {"Br 4p": 77, "Sb 5s": 18, "Cr 3d": 4, "the rest": 1}, "shares_within_0.3_eV_of_the_conduction_band_bottom_percent": {"Cr 3d": 56, "Br 4p": 38, "Sb 5p": 2, "the rest": 5}, "shares_of_the_highest_filled_state_percent": {"Br 4p": 77, "Sb 5s": 18, "Cr 3d": 4, "the rest": 1}, "shares_of_the_lowest_empty_state_percent": {"Cr 3d": 57, "Br 4p": 35, "Sb 5p": 2, "the rest": 5}}, "ground_state": {"method": "r²SCAN+U+rVV10", "program": "our DFT code", "energy_above_hull_meV_per_atom": 27, "magnetic_order": "antiferromagnetic"}, "notes_on_the_results": {"notes": ["Part of Sb 5p lies far down, among the s bands, which pull its lower mark down to −13.0 eV, and can pull its centre too, which comes out at −4.67 eV, so neither is given as a value."]}, "run_times": {"this_property": ["Our DFT code, r²SCAN+U+rVV10 single point with density of states (16 atoms, 48 k-points, 405-point k-mesh for the density of states, spin-polarised): 75 s on 16 vCPUs (AMD EPYC)."]}}